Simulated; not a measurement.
{"film": "amorphous In–Ga–Zn oxide (In:Ga:Zn = 3:1:2)", "defect": "an oxygen vacancy", "series": "Oxygen vacancies in amorphous In–Ga–Zn oxide (In:Ga:Zn = 3:1:2), from site to site", "method": "Plane-wave PAW DFT in our DFT code, at the one k-point (¼, ¼, ¼) and at the film's own fixed lattice. r²SCAN found the structures, with the middle of a smooth cutoff at 330 eV in the searches and then at 540 eV. HSE06, DD-PBE0 and HISS are single points at those structures, at 510 eV. DD-PBE0 has 1/ε∞ = 0.26 of exact exchange, by the film's calculated ε∞, and HISS is a double range-separated hybrid. An even number of electrons was relaxed without spin, and then tested for a lower magnetic state in r²SCAN, but in the hybrids only at saddles with a narrow gap. \"HSE06, relaxed\" is no single point, but has each structure converged again in HSE06. At each charge DFT relaxed starting structures about the site, and for a full shell that stayed there a learned potential proposed more. The lowest form at the site was taken, which needn't be the lowest in the cell. Where hops were searched, it then settled, step by step, into any lower minimum that it reaches with its electrons kept, either over less than 0.2 eV or, if that minimum is no hop away, by a way no higher than its lowest hop. Values are for the settled form unless they say otherwise. A vacancy lies at that O site of the perfect film which is left over when all O are matched to those by the least movement, so it can move while trapped electrons stay on some of the same metals. An ionised one often settles at another site, and its main level then includes that move. Annealing, which wasn't done, would let an ionised one find lower sites and the glass close up further about it, and so raise its levels. A formation energy has the Fermi level at the conduction edge, counts O from ½O₂ and H from ½H₂ at rest, and has Kumagai and Oba's correction for a charge's images. A level (q/q′) is the Fermi level at which those charges tie. Levels are counted from the same method's conduction edge in the perfect cell, with its atoms at rest, so a negative one is in the gap and a positive one in the band. That edge is at Γ, from a 2×2×2 mesh. Electrons that spread over more than a quarter of the atoms are the band's, and give no value. Atoms' shares and charges, lengths and harmonic wavenumbers are r²SCAN's. A free energy adds the ideal gas and three modes for each atom that comes or goes, and no other change in the film's vibrations or edges. To see whether the glass itself had relaxed, each full shell's form was undone, with any missing O put back in the best of up to 25 holes. A form one hop away wasn't, and may include such a gain. It's the end of one of the lowest few hops, and others may end lower. In, Ga and Zn count as bonded to O within 2.65, 2.35 and 2.5 Å, and to H within 2.45, 2.2 and 2.25. A bond to O is broken or made if it passes that by 0.15 Å on both sides. Coordinates are in Å from the O, the vacant site, the H or the middle of two H.", "film's_making": "The film is modelled by 7 cubic, periodic and stoichiometric cells of 168 atoms, with no surface and no hydrogen of their own. A learned potential cooled each from a melt, at 10 K/ps from 1,900 to 700 K, at no pressure. 1 more of this film's cells was dropped for beginning to crystallise. r²SCAN relaxed the cells to zero pressure, though a cube keeps a shear stress of about 1 GPa, and aged them: it put a vacancy (neutral, and +2) or a proton at each O, or a hydride beside each metal atom, relaxed, undid that and relaxed again, and kept any form that was over 0.04 eV lower with no O–O or metal–metal bond. A wider search can still find lower ones. A sputtered or ALD film isn't made so, and its structure may differ.", "known_errors": "At 34 sites r²SCAN's search was repeated with twice the effort and another seed. Of their 60 forms, 49 kept their energy within 0.05 eV. Seven came out lower, by up to 0.4 eV (about 30% of r²SCAN's gap), and four higher, by up to 0.75. Forms in five compositions were relaxed again in cells eight times as large, in r²SCAN at the lower cutoff and with no new search. Some bare vacancies then gave their electrons to the band, and fell by 0.4 to 1.5 eV (30% of r²SCAN's gap or more), so the small cell can hold forms that a film wouldn't. They were all three neutral ones whose filled level lay within 0.3 eV of the conduction edge, three of 13 from there to 0.7, and seven of nine at +1 within 0.6, but none of 13 deeper forms. With electrons kept at the defect, 39 levels moved by 0.05 eV (root mean square; 4% of that gap), and 81 formation energies by 0.06, but 20 others, in which more than five atoms move over 0.5 Å, by 0.18 (15%). At the same structures, 16 r²SCAN levels differed in VASP by 0.04 eV, and 40 formation energies by 0.07 (root mean squares; 3 and 5% of the gap). From each method's conduction edge, 29 levels lay on average 0.57 eV higher in r²SCAN than in the RPA with G₀W₀'s edge, and 0.40 higher in HSE06 (19 and 14% of G₀W₀'s gap). DD-PBE0's and HISS's differed from the RPA's by 2 and 5% of it (root mean squares), though their gaps are 17% wider. Where the ionised vacancy barely stays at its site, how far it settles depends on the search. ", "lab_check": "We found no measured thermodynamic level or formation energy of this defect in an amorphous film, so those and their trends with composition are unchecked. In crystalline ZnO, each method makes the vacancy deep, with no stable +1 charge, as is observed. Its filled level's depth there was 32% (1.0 eV) less than its absorption peak's energy in HSE06, which misses our bar of 0.8 eV, and 9 to 11% less in DD-PBE0 and HISS. With no bar set, 53 neutral vacancies' filled levels in amorphous InGaZnO₄ were compared with the mean optical depths of states in two sorts of transistor, which were put down to vacancies only by comparison with DFT. On average HSE06's were 17 and 31% too shallow, DD-PBE0's 36 and 13% too deep, and HISS's within 15%. HSE06's gap of amorphous InGaZnO₄ is 21% under measured ones, and DD-PBE0's and HISS's are 8 to 9% over.", "cell": {"atoms": "In36 Ga12 Zn24 O96", "side_Å": 12.86, "film's_density_g/cm³": 6.19}, "site": "cell 6, site 99 (In2Zn2), an O that was chosen at random, apart from its cell's others", "that_O_in_the_perfect_film": {"its_metals_(and_how_many_O_each_has)": "Zn at 1.95 Å (4 O), In at 2.10 Å (5 O), In at 2.17 Å (5 O), Zn at 2.21 Å (5 O)", "Bader_charge_e": -1.27, "electron's_potential_energy_over_the_mean_at_O_eV": -0.34, "atoms_within_3.5_Å_xyz": "O 0.00 0.00 0.00; Zn 1.27 0.39 1.42; In 0.94 -0.80 -1.70; In -0.87 1.81 -0.80; Zn -1.41 -0.99 1.38; O -1.59 0.86 2.00; O 0.73 1.44 -2.24; O 0.95 -2.75 -0.88; O 1.22 -1.37 2.50; Ga 1.22 -2.68 1.10; O -0.71 -2.92 1.19; O -2.32 0.99 -2.13; O -1.79 -1.94 -2.04; O 1.30 2.05 2.35; O 3.21 0.33 1.08"}, "cell's_gap_eV": {"r²SCAN": 1.11, "HSE06": 2.2, "DD-PBE0": 2.98, "HISS": 3.09, "HSE06, relaxed": 2.25}, "calculated_static_permittivity_in_the_correction": 13.9, "charges": [{"charge": "+2", "starting_structures": "23, of which 23 went to another place or bonding", "has_settled_at_another_O_site": {"its_metals_(and_how_many_O_each_has)": "Zn at 1.96 Å (5 O), In at 2.10 Å (6 O), In at 2.22 Å (6 O)", "Bader_charge_e": -1.29, "electron's_potential_energy_over_the_mean_at_O_eV": 0.98}, "from_the_chosen_site_Å": 2.7, "film's_change": {"furthest_move": "O by 2.43 Å", "move_over_0.5_Å": "1 O and 1 Zn", "bonds_broken": "2 In–O and 1 Zn–O", "bonds_made": "2 In–O and 2 Zn–O"}, "atoms_within_3.5_Å_xyz": "Zn 0.12 -2.06 -0.76; O 1.38 -0.84 -1.79; O -1.07 1.44 -1.63; O -0.20 -2.18 1.23; In 1.24 1.34 1.80; In -2.46 -0.05 -0.95; O -2.72 -0.31 1.04; Zn 2.86 -0.49 -0.53; O -1.72 -2.08 -1.42; In 0.67 0.96 -2.82; O -0.60 1.27 2.72; O 2.80 1.17 0.39; Ga -1.89 -1.70 1.85; Zn -0.40 3.17 -0.75; O 1.01 3.16 0.65", "formation_energy_eV": {"r²SCAN": 1.68, "HSE06": 1.69, "DD-PBE0": 2.38, "HISS": 2.59, "HSE06, relaxed": 1.73}, "of_which_the_images'_correction_in_r²SCAN_eV": 0.43, "to_add_for_a_free_energy_eV": {"for its O, against 0.2 bar of O₂": {"100 °C": -0.39}}}, {"charge": "+1", "starting_structures": "3, of which 3 gave electrons to the conduction band", "no_form": "r²SCAN found none here, and the hybrids weren't tried."}, {"charge": "0", "starting_structures": "36, of which 15 gave electrons to the conduction band", "no_form": "Its lowest form was no true minimum, and gives its electrons to the conduction band."}], "level_(+2/0)_from_the_conduction_edge_eV": "None is given: in r²SCAN the lowest form that held further electrons lost them when relaxed further, so there it's probably a shallow donor.", "note_on_the_runs": "A run of rough relaxations has up to four, with the time of all and the steps of the longest.", "run_times": ["rough r²SCAN relaxations of a search, in our DFT code, 23 runs (167 to 168 atoms): 51 to 517 s each on 8 vCPUs (AMD EPYC).", "relaxations with a learned potential, and not DFT (167 atoms): 8 s on one shared H100.", "r²SCAN relaxation and single point, in our DFT code, 3 runs (167 to 168 atoms): 184 to 231 s each on 8 vCPUs (AMD EPYC).", "single points in HSE06, DD-PBE0, HISS, with the search for lower states, in our DFT code, 3 runs (167 to 168 atoms): 40 to 50 s each on one H200.", "HSE06 relaxation and single point, in our DFT code, 3 runs (167 to 168 atoms): 21 to 32 s each on one H200.", "the molecule O₂ in each method, in our DFT code (2 atoms): 46 s on one H200.", "r²SCAN force constants by finite differences, in our DFT code (168 atoms): 220 s on 8 vCPUs (AMD EPYC).", "single points in r²SCAN, HSE06, DD-PBE0, HISS, with the search for lower states, in our DFT code (168 atoms): 137 s on one H200.", "single points in HSE06, with the search for lower states, in our DFT code (168 atoms): 41 s on one H200."]}